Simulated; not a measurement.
{"formula": "LiAc2RuO6", "space_group": "C2/m", "property": "relaxed structure and formation energy", "method": {"name": "r²SCAN", "program": "dft", "known_error": "On oxides and halides in our tests, it missed measured formation enthalpies by 0.07 eV per atom and volumes by 1% on average."}, "notes": ["A learned potential took the relaxation's first steps, and DFT finished it. No distortion of lower symmetry was looked for, except any that an order of spins or orbitals brings, so the crystal may be unstable against one.", "The values with spin–orbit coupling rest on a further run, with no atom moved and the spins started along c. All the others leave it out.", "The hull is built from a list of measured and predicted phases of these elements, in the same method. Most of those were relaxed by a learned potential and then loosely by DFT, which in a few left the potential's cell as it was.", "In our tests the cohesive energies of 22 transition metals missed by 0.4 eV per atom on average, and a compound carries its elements' errors in proportion.", "A label such as O1 counts that element's sites, in the structure's order.", "The formation energy is relative to bcc Li, fcc Ac, hcp Ru and O₂ molecules.", "Actinium has no stable isotope, so this crystal is radioactive.", "Its gap is called direct or indirect in the zone of the magnetic cell, which is twice as large as the crystal's primitive cell and folds its bands.", "The magnetic orders were compared without spin–orbit coupling, which is strong on Ru, and can change which is lowest.", "r²SCAN can choose the wrong magnetic order, or give one to a crystal that really has none."], "caution": "Some of these results are doubtful; see the notes after them.", "values": {"formation_energy_eV_per_atom": -2.72, "energy_above_hull_meV_per_atom": 0, "cohesive_energy_eV_per_atom": 5.92, "band_gap_eV": 1.25, "gap_is_direct": false, "least_direct_gap_eV": 1.32, "density_g_per_cm3": 8.64, "volume_Å3_per_atom": 12.65, "magnetic_order": "antiferromagnetic", "kind_of_order_is_decided_in_this_method": true, "net_moment_μB_per_formula_unit": 0.0, "formation_energy_with_spin_orbit_eV_per_atom": -2.715, "band_gap_with_spin_orbit_eV": 1.25, "dimensions_of_bonding": 3, "is_polar": false, "nearest_neighbours_Å": {"Ru–O": 1.95, "Li–O": 2.07, "Ac–O": 2.53}, "neighbours": {"Li": "6 O at 2.07 Å [LiO₆ octahedron]", "Ac": "11 O at 2.53 to 3.00 Å [1 more O at 3.16 Å]", "Ru": "6 O at 1.95 Å [RuO₆ octahedron]", "O1": "1 Ru at 1.95 Å, 1 Li at 2.07 Å and 3 Ac (1 at 2.53 and 2 at 2.82 Å)", "O2": "1 Ru at 1.95 Å, 1 Li at 2.07 Å and 4 Ac (2 at 2.64 to 2.65 and 2 at 2.99 to 3.00 Å)"}, "shortest_distances_of_other_pairs_Å": {"Li–Ac": 3.43, "Ac–Ru": 3.44, "Ac–Ac": 3.96, "Li–Ru": 3.97}, "lowest_mixture_of_other_formulas": [{"formula": "Ac3RuO7", "space_group": "Cmcm", "share_of_atoms": 0.733, "formation_energy_eV_per_atom": -2.918, "structure_is_by_analogy": true}, {"formula": "Li3RuO4", "space_group": "P2/c", "share_of_atoms": 0.267, "formation_energy_eV_per_atom": -1.808, "structure_is_from": "the Materials Project"}], "energy_above_that_mixture_meV_per_atom": -98}, "structure": {"cell": {"a": 9.756, "b": 5.602, "c": 5.689, "beta": 125.55}, "sites": [["Li", "2a", 0, 0, 0], ["Ac", "4i", 0.2506, 0, 0.7481], ["Ru", "2d", 0, 0.5, 0.5], ["O", "4i", 0.2582, 0, 0.201], ["O", "8j", 0.0303, 0.2565, 0.2896]], "relaxed_in": "r²SCAN", "before_relaxation": {"source": "a calculated one from the Alexandria database", "space_group": "C2/m", "cell": {"a": 9.859, "b": 5.643, "c": 5.762, "beta": 125.54}, "sites": [["Li", "2a", 0, 0, 0], ["Ac", "4i", 0.2507, 0, 0.7455], ["Ru", "2d", 0, 0.5, 0.5], ["O", "4i", 0.2589, 0, 0.1888], ["O", "8j", 0.0384, 0.2556, 0.298]]}}, "notes_on_the_results": {"notes": ["Through its 6 O, Li shares faces with 6 Ac, edges with 2 Ac, and corners with 6 Ru. Through its 11 O, Ac shares faces with 3 Li, 4 Ac and 3 Ru, edges with 1 Li, 2 Ac and 1 Ru, and corners with 10 Ac. Through its 6 O, Ru shares faces with 6 Ac, edges with 2 Ac, and corners with 6 Li.", "Another structure of this formula, one built by analogy with a form of LiLa₂RuO₆, in space group P2_1/c, is level with the crystal, and has nearly the same volume.", "Without a U, the gap in r²SCAN of a compound with moments on an open d shell can be several times too narrow."]}, "run_times": {"relaxation_and_ground_state": ["The learned potential PET-MAD, first guess at the structure, which DFT may not use (10 atoms): 11 s on 4 vCPUs (Intel Xeon).", "r²SCAN single point, 8 runs (10 atoms): from 19 s (5×5×5 k-mesh, light settings) to 53 s (144 k-points, spin-polarised, light settings) on 4 vCPUs (Intel Xeon), summing to 5.6 min.", "r²SCAN single point, 9 runs (spin-polarised): from 10 s (20 atoms, 72 k-points, light settings) to 59 s (20 atoms, 150 k-points) on 16 vCPUs, summing to 4.2 min.", "r²SCAN relaxation (10 atoms, 144 k-points, spin-polarised, 7 steps): 45 s on 16 vCPUs (AMD EPYC).", "r²SCAN single point with band energies, 3 runs (20 atoms, spin-polarised): from 22 s (24 k-points, bands at 14 k-points) to 99 s (150 k-points, bands at 148 k-points) on 16 vCPUs, summing to 2.4 min.", "r²SCAN+SOC single point with band energies (20 atoms, 24 k-points, bands at 14 k-points): 62 s on 16 vCPUs (AMD EPYC).", "Together these used 2.6 vCPU-hours."]}}